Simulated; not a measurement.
{"formula": "MgZn7O8", "space_group": "P3m1", "property": "point defect", "of": {"defect": "Al on Mg's site"}, "method": {"name": "HSE06 supercell at one k-point, with the atoms held where r²SCAN left them after a search in PBEsol, and corrected for its size", "program": "VASP 6.6.1, with our DFT code for the band gap and the permittivities, and pydefect 0.10.1 for the correction", "known_error": "Twenty donors' levels were 0.13 eV from measured ones on average, but the eight deeper than 0.1 eV were 0.3 off and the worst 1.2."}, "notes": ["Charges from +1 to −1 were calculated, in a supercell of 96 atoms whose images lie 10.4 Å apart. There, at one mean-value k-point, away from Γ, VASP relaxed seven defect structures with PBEsol, and then, with r²SCAN, the best at each charge that the defect held. A relaxation stops, often at its first step in the second functional, once it is predicted to gain under 4 meV more in the first or 8 meV in the second, and that gain is counted. One that runs out of steps may have up to 50 meV left. The size correction (after Kumagai and Oba) uses a static permittivity of 8.2 to 9.1 by axis.", "Only the nearest neighbours are listed, so longer bonds may be left out.", "The remaining notes are on the crystal's structure and ground state.", "The gap of an oxide of Zn, Cd, In or tetravalent Sn in r²SCAN is often half the real one."], "caution": "Some of these results are doubtful; see the notes after them.", "structure": {"cell": {"a": 6.478, "c": 5.199}, "sites": [["Mg", "1a", 0, 0, 0], ["Zn", "1b", "1/3", "2/3", 0.4987], ["Zn", "3d", 0.5007, 0.4993, 0.998], ["Zn", "3d", 0.8332, 0.1668, 0.5005], ["O", "1a", 0, 0, 0.3792], ["O", "1b", "1/3", "2/3", 0.8799], ["O", "3d", 0.5001, 0.4999, 0.3796], ["O", "3d", 0.8342, 0.1658, 0.8809]], "relaxed_in": "r²SCAN", "starting_structure": "a calculated one from the Materials Project"}, "values": {"host_band_gap_eV": 2.82, "stable_charges": [1, 0], "transition_levels": [{"charges": "+1/0", "above_valence_band_eV": 2.77, "below_conduction_band_eV": 0.04, "kind": "shallow donor"}]}, "ground_state": {"method": "r²SCAN", "program": "our DFT code", "energy_above_hull_meV_per_atom": 12, "magnetic_order": "none"}, "notes_on_the_results": {"notes": ["VASP then ran HSE06 on two of the defect's structures and on the perfect cell, with the atoms held. Those are the states that were stable in r²SCAN or might become so, and the hybrid hasn't tested any other charge. The valence-band top is the perfect cell's highest level, moved by r²SCAN's step from its k-point to the true top, and the gap of 2.8 eV is HSE06's by our DFT code.", "As the Fermi level rises through the gap, the defect's charge goes from +1 to 0. (+1/0) is shallow: no deeper state of its electron was found, and a hydrogen-like model with a calculated band mass of 0.23 free-electron masses binds it by roughly 0.044 eV. No negative state was found to be stable in the gap.", "Counting from the valence-band top, the study from r²SCAN's energies, in the same gap, has (+1/0) shallow, about 0.044 eV from the conduction-band bottom by a hydrogen-like model.", "At a charge of +1, it has 4 O at 1.79 Å, where Mg had 4 O at 1.96 Å.", "In HSE06 some of the charge is in a band at a charge of 0, so that state is left out.", "At a charge of −1 the extra electrons spread widely from each of the search's usual starting structures that settled in PBEsol, whose conduction band lies too low. So three distorted starting structures were relaxed again at a k-point where that band lies 1.13 eV higher. None gave a settled structure with those electrons localised in the gap. A DX centre isn't ruled out.", "These further numbers aren't settled. A state at a charge of 0 isn't counted, since some of the charge is in a band. If it is counted, then by HSE06's own states, at +1 and 0, (+1/0) lies 0.29 eV inside the conduction band. The energy of so spread an electron depends on the cell. At its one k-point, the perfect crystal's lowest empty level lies 0.69 eV above the conduction-band bottom, and the electron gains up to 0.12 eV by exchange with itself.", "A shallow level's depth isn't the hybrid's own, since the model takes its mass and permittivity from the study in r²SCAN. HSE06 often makes so wide a gap too narrow, by a few tenths of an eV or, in the widest, by over 2 eV, so levels may lie further from one edge or both than is given, and one just inside the true gap may be missed."]}, "run_times": {"this_property": ["Our DFT code, r²SCAN single point (16 atoms, 60 k-points): 10 s on 4 vCPUs (Intel Xeon 6975P-C).", "Our DFT code, HSE06 single point (16 atoms, 60 k-points): 25 s on 16 vCPUs (AMD EPYC).", "Our DFT code, r²SCAN single point with band energies (16 atoms, 150 k-points, bands at 4 k-points): 10 s on 4 vCPUs (AMD EPYC).", "Our DFT code, r²SCAN DFPT Γ-point phonons, permittivity and Born charges with their ground state (16 atoms, 150 k-points, further k-points of its own for the field's response): 1.8 min on 16 vCPUs (Intel Xeon).", "pydefect, finite-size charge corrections, 7 runs: 2 to 3 s each on 4 vCPUs (AMD EPYC), summing to 19 s.", "Its runs, timed or not, include those on the perfect crystal, and the semilocal search for the defect's structures."]}}